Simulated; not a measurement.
{"formula": "PaNbMoO6", "space_group": "P-31c", "property": "orbital make-up of the electronic states", "method": {"name": "r²SCAN+U (U = 2.7 eV on Mo), with Löwdin's projections of the states", "program": "our DFT code", "known_error": "In our tests on eleven compounds of Cr to Ni, VASP's U, which acts on other orbitals than our DFT code's, gave the d states 1 to 9 points more of the valence edge, in one made the lowest empty state another band's, and moved the d states' centre up by up to 0.4 eV and the anion's p down by up to 0.6 in the five where those were compared, while another choice of orbitals often changes a share by 10 to 60% of itself."}, "notes": ["Our DFT code projects the states on free atoms' orbitals, made orthogonal by Löwdin's method, and our own script averages over energy, so counts and shares are approximate.", "A shell's centre is the mean energy of the middle 80% of its filled states, over all its element's atoms, and its marks are the means around their 10% and 90% points. Its count includes its share of the bonds, so a formally empty shell has one too.", "What a shell has below the lowest energy that is counted, as in the 2s bands of N, O and F, is left out, so its count can be short.", "Energies are from the valence-band top, and states are counted down to −12 eV. A shell may have gaps between its marks, so its centre is a mean and needn't be a level. Weight in a distant band can pull a mark far out, and the centre too.", "The U lowers the filled states of the shell that it acts on and raises the empty ones, so these figures depend on its size.", "In reality the 5f states of Pa are much changed by spin–orbit coupling and by correlation, which are left out, so their figures are only a rough guide.", "The shares of the highest filled and the lowest empty state are means over any states that are degenerate with them. Those within 0.3 eV can differ, since a flatter band nearby can outweigh that state.", "The rest of the states lies in shells that aren't named, such as most elements' outer s, or in no orbital, as between the atoms. Most metals' empty p shells aren't projected on, so their neighbours' counts and shares take in part of that weight.", "The d shell of Pa is wide enough to take in part of the neighbours' states, so its weight in the filled states can be too high.", "The remaining notes are on the crystal's structure and ground state.", "Few compounds of Pa have been made, so a missing competing phase is likelier than usual.", "The gap in r²SCAN+U may be too narrow, but a U on Mo or W can also open a gap in a crystal that is really a metal.", "r²SCAN+U can choose the wrong magnetic order, or give one to a crystal that really has none."], "caution": "The crystal's structure or ground state is in some doubt; see the notes after the results.", "values": {"filled_shells": {"Pa 6d": {"electrons_per_atom": 1.5, "centre_eV": -6.18, "lower_mark_eV": -7.5, "upper_mark_eV": -3.6}, "Pa 5f": {"electrons_per_atom": 1.6, "centre_eV": -4.16, "lower_mark_eV": -6.4, "upper_mark_eV": -0.6}, "Nb 4d": {"electrons_per_atom": 2.7, "centre_eV": -5.27, "lower_mark_eV": -7.4, "upper_mark_eV": -0.2}, "Mo 4d": {"electrons_per_atom": 4.0, "centre_eV": -4.28, "lower_mark_eV": -7.2, "upper_mark_eV": -2.1}, "O 2p": {"electrons_per_atom": 4.8, "centre_eV": -5.25, "lower_mark_eV": -7.2, "upper_mark_eV": -3.4}}, "shares_within_0.3_eV_of_the_valence_band_top_percent": {"Nb 4d": 50, "Pa 5f": 23, "O 2p": 15, "Mo 4d": 5, "Pa 6d": 4, "the rest": 3}, "shares_within_0.3_eV_of_the_conduction_band_bottom_percent": {"Pa 5f": 39, "Nb 4d": 37, "O 2p": 11, "Mo 4d": 8, "Pa 6d": 2, "the rest": 3}, "shares_of_the_highest_filled_state_percent": {"Nb 4d": 53, "Pa 5f": 22, "O 2p": 18, "Pa 6d": 4, "the rest": 3}, "shares_of_the_lowest_empty_state_percent": {"Nb 4d": 42, "Pa 5f": 27, "Mo 4d": 14, "O 2p": 10, "Pa 6d": 2, "the rest": 4}}, "structure": {"cell": {"a": 5.512, "c": 8.844}, "sites": [["Pa", "2c", "1/3", "2/3", 0.25], ["Nb", "2d", "2/3", "1/3", 0.25], ["Mo", "2b", 0, 0, 0], ["O", "12i", 0.0225, 0.3467, 0.6286]], "relaxed_in": "r²SCAN+U (U = 2.7 eV on Mo)", "starting_structure": "a calculated one from the Alexandria database"}, "ground_state": {"method": "r²SCAN+U", "program": "our DFT code", "energy_above_hull_meV_per_atom": 181, "magnetic_order": "antiferromagnetic"}, "notes_on_the_results": {"notes": ["The remaining notes are on the crystal's structure and ground state.", "The lowest calculated mixture of competing phases rests on the fitted energy of Mo, with which that metal's compounds are usually off by 0.1 eV for each of its atoms, and seldom by over 0.3. Alloys and other metal-rich compounds of Mo are left out in r²SCAN+U, and one of them might lower the mixture.", "In its magnetic order, a distortion strains the crystal by up to 1.0% and shifts atoms by up to 0.06 Å, which is averaged out in the structure that is given.", "The electrons with a U may settle in several states, and this is the lowest that a search found in this cell.", "The ground state's band edges weren't searched for again with spin–orbit coupling, so its gap with that may be too wide."]}, "run_times": {"this_property": ["Our DFT code, r²SCAN+U single point with density of states (36 atoms, 72 k-points, 420-point k-mesh for the density of states, spin-polarised): 4.8 min on 16 vCPUs (Intel Xeon)."]}}